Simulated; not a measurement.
{"formula": "Ru", "space_group": "P6_3/mmc", "property": "the elastic constants, and the bulk, shear and Young's moduli", "method": {"name": "small strains, starting from the crystal as relaxed in LAK", "program": "VASP 6.6.1", "run_in": "LAK", "as_run": ["VASP strained the relaxed crystal, in LAK."], "in_general": "The cell is strained slightly along each independent direction, its atoms are relaxed, and the elastic constants are read from the stresses, in the ground state's own method and magnetic order. The moduli are Hill's means for a dense polycrystal at 0 K. They say how a perfect crystal gives at first, and nothing of when it yields or breaks. Our DFT code, VASP or ABINIT gives the forces and stresses, and our own scripts fit the constants to them. Outside our DFT code they also relax the atoms, and they correct VASP's stress for its cutoff."}, "notes": ["VASP strained the relaxed crystal, in LAK."], "structure": {"cell": {"a": 2.739, "c": 4.312}, "sites": [["Ru", "2c", "1/3", "2/3", 0.25]], "relaxed_in": "LAK", "starting_structure": "a measured one from the Crystallography Open Database"}, "values": {"bulk_modulus_in_GPa": 292, "shear_modulus_in_GPa": 183, "Young's_modulus_in_GPa": 455}, "notes_on_the_results": {"notes": ["Elastic constants in GPa (atoms relaxed under strains of about 2%, x along a and y in the plane of a and b): C₁₁ = 531, C₁₂ = 169, C₁₃ = 158, C₃₃ = 605, C₄₄ = 172.", "A polycrystal, by Hill's mean: bulk modulus 292 GPa, shear modulus 183 GPa, Young's modulus 455 GPa, Poisson's ratio 0.24."]}, "run_times": {"this_calculation": ["The learned potential PET-OMat, finite-difference Hessian to precondition DFT's relaxation, 4 runs (2 atoms): 1 to 11 s each on 4 vCPUs (AMD EPYC), summing to 24 s.", "VASP, LAK relaxation in a fixed cell for the elastic constants, 2 runs (2 atoms, 17,100 k-points, 1 step): 92 s to 1.8 min each on 16 vCPUs (AMD EPYC).", "VASP, LAK relaxation in a fixed cell for the elastic constants, 2 runs (2 atoms, 17,100 k-points): 9.9 min (2 steps) and 12 min (3 steps) on 32 vCPUs.", "Together these used 12 vCPU-hours."]}}